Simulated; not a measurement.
{"formula": "Sc4Ru7Ge6", "space_group": "Im-3m", "property": "Raman spectrum", "method": {"name": "harmonic modes at Γ, from force constants by perturbation theory in r²SCAN", "program": "The DFT code, with our own scripts for the modes and their symmetries", "known_error": "In our tests on 8 metals, half of 23 measured Raman lines were met within 2.1%, but three were 13 to 15% off."}, "notes": ["Only a few kinds of bond are examined in naming a mode's motion, so it may also stretch others.", "The lines' areas aren't calculated.", "The k-points can move a metal's low modes far: in our tests a denser mesh raised one by half in one metal, and made a large imaginary one real in another."], "caution": "Some of these results are doubtful; see the notes after them.", "values": {"lines_allowed_by_symmetry": 5, "strongest_line_cm-1": null, "strongest_line_percent_of_area": null, "strongest_line_efficiency_1e-9_per_cm_per_sr": null, "total_efficiency_1e-9_per_cm_per_sr": null, "lines": [{"frequency_cm-1": 137, "symmetry": "T2g", "kinetic_energy_and_motion": "Ru 89%"}, {"frequency_cm-1": 153, "symmetry": "Eg", "kinetic_energy_and_motion": "Ge 54%, Ru 46%"}, {"frequency_cm-1": 199, "symmetry": "T2g", "kinetic_energy_and_motion": "Ge 89%; stretches Ru–Ge"}, {"frequency_cm-1": 246, "symmetry": "A1g", "kinetic_energy_and_motion": "Ge 100%; stretches Ru–Ge"}, {"frequency_cm-1": 280, "symmetry": "Eg", "kinetic_energy_and_motion": "Ru 54%, Ge 46%; stretches Ru–Ge"}], "optical_modes_by_where_symmetry_allows_them": {"Raman": "A1g + 2Eg + 2T2g", "infrared": "6T1u", "neither Raman nor infrared": "A2g + A2u + Eu + 2T1g + 3T2u"}}, "structure": {"cell": {"a": 8.11}, "sites": [["Sc", "8c", 0.25, 0.25, 0.25], ["Ru", "2a", 0, 0, 0], ["Ru", "12d", 0.25, 0, 0.5], ["Ge", "12e", 0.3104, 0, 0]], "relaxed_in": "r²SCAN", "starting_structure": "a calculated one from the Materials Project"}, "ground_state": {"method": "r²SCAN", "program": "dft", "energy_above_hull_meV_per_atom": 12, "magnetic_order": "none"}, "notes_on_the_results": {"notes": ["In r²SCAN the crystal has no gap, so any laser would be in resonance.", "A separate calculation of its harmonic spectrum, by frozen waves, found no imaginary mode at its own wavevectors."]}, "run_times": {"this_property": ["r²SCAN DFPT Γ-point phonons with their ground state (17 atoms, 7×7×7 k-mesh): 35 min on 16 vCPUs (AMD EPYC)."]}}